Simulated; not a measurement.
{"formula": "LiBS3", "space_group": "Pnma", "property": "electric field gradients and quadrupole couplings", "method": {"name": "r²SCAN", "program": "dft", "known_error": "In our tests on 74 crystals, 83 quadrupole couplings of various elements lay typically 10% from the measured ones, and within 25% four times in five, though small ones can be far off."}, "notes": ["The gradients are for atoms at rest. Vzz is the tensor's principal value of largest size. A coupling is the size of eQVzz/h, for the isotope's tabulated quadrupole moment Q (Stone, IAEA, INDC(NDS)-0833, 2021). A site's number counts its element's sites in the structure's order.", "The remaining notes are on the crystal's structure and ground state.", "The gap in r²SCAN is typically 20 to 30% too narrow, by our tests."], "caution": "Some of these results are doubtful; see the notes after them.", "structure": {"cell": {"a": 5.562, "b": 9.073, "c": 6.369}, "sites": [["Li", "4a", 0, 0, 0], ["B", "4c", 0.0098, 0.25, 0.3967], ["S", "4c", 0.3632, 0.25, 0.3765], ["S", "8d", 0.0867, 0.5866, 0.4243]], "relaxed_in": "r²SCAN", "starting_structure": "a calculated one from the Alexandria database"}, "values": {"sites": {"Li": {"Vzz_1e21_V_per_m2": 0.17, "asymmetry": 0.11, "isotope": "7Li", "quadrupole_coupling_size_MHz": 0.164, "highest_NQR_line_MHz": 0.082}, "B": {"Vzz_1e21_V_per_m2": -0.193, "asymmetry": 0.13, "Vzz_axis": "towards a neighbouring S", "isotope": "11B", "quadrupole_coupling_size_MHz": 0.189, "highest_NQR_line_MHz": 0.095}, "S1": {"Vzz_1e21_V_per_m2": 14.1, "asymmetry": 0.86, "isotope": "33S", "quadrupole_coupling_size_MHz": 23.6, "highest_NQR_line_MHz": 13.2}, "S2": {"Vzz_1e21_V_per_m2": 24.5, "asymmetry": 0.89, "isotope": "33S", "quadrupole_coupling_size_MHz": 41.0, "highest_NQR_line_MHz": 23.1}}}, "ground_state": {"method": "r²SCAN", "program": "dft", "energy_above_hull_meV_per_atom": 33, "magnetic_order": "none"}, "notes_on_the_results": {"notes": ["Among the atoms of B, Vzz lies along 2 different directions.", "By Löwdin's projections, B's p orbital along the axis of Vzz holds 0.79 electrons, and the two across it 0.77 each on average. These counts move charge from anions to cations, so they compare only between sites with like neighbours, and to about 0.03 electron. In our tests an imbalance of under 0.2 electron followed the gradient poorly.", "Where the asymmetry is near 1, Vzz's sign and axis say little.", "The remaining notes are on the crystal's structure and ground state.", "Learned potentials relaxed some other structures of this formula and put them higher, and DFT didn't calculate them, so one may still be lower."]}, "run_times": {"this_property": ["r²SCAN single point with electric field gradients (20 atoms, 120 k-points): 27 s on 4 vCPUs (Intel Xeon).", "r²SCAN single point (20 atoms, 120 k-points): 35 s on 4 vCPUs (Intel Xeon).", "Together these used 4.1 vCPU-minutes."]}}